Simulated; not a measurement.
{"formula": "CmHBr2", "space_group": "P6_3/mmc", "property": "magnetic ordering temperature, exchange couplings and magnons", "method": {"name": "r²SCAN+rVV10 fit to collinear orders' energies, with a classical Monte Carlo", "program": "The DFT code and UppASD 6.0.2", "known_error": "Our tests had too few crystals with such spins to give its error."}, "notes": ["These values belong to the calculated collinear order, which may well not be the real one, and another order would have others.", "The couplings are from the energies of collinear orders, with the relaxed crystal held. 11 runs were made, in cells of up to 32 atoms. The k-meshes have 12 to 72 points.", "The Curie–Weiss temperature is much rougher than an ordering temperature, and can have the wrong sign where couplings compete.", "With the same couplings, quantum spins S would have mean-field and Curie–Weiss temperatures (S + 1)/S times as large as these classical ones.", "The remaining notes are on the crystal's structure and ground state.", "Nearly all the compounds of Cm from which the hull is built are copies of like elements' compounds, so a missing competing phase is likelier than usual.", "The gap of a halide in r²SCAN+rVV10 is typically 25 to 35% too narrow, by our tests.", "With spin–orbit coupling a gap in r²SCAN+rVV10 is usually too narrow, so it needn't be nearer the real one than the gap without.", "r²SCAN+rVV10 can choose the wrong magnetic order, or give one to a crystal that really has none."], "caution": "Some of these results are doubtful; see the notes after them.", "values": {"neel_temperature_K": null}, "structure": {"cell": {"a": 3.907, "c": 14.011}, "sites": [["Cm", "2b", 0, 0, 0.25], ["H", "2c", "1/3", "2/3", 0.25], ["Br", "4f", "1/3", "2/3", 0.6116]], "relaxed_in": "r²SCAN+rVV10", "starting_structure": "a calculated one, made by putting other elements into a structure from the Materials Project or the Crystallography Open Database, with its cell estimated from like compounds, by learned potentials and a fit to DFT's volumes"}, "ground_state": {"method": "r²SCAN+rVV10", "program": "dft", "energy_above_hull_meV_per_atom": 0, "magnetic_order": "antiferromagnetic"}, "notes_on_the_results": {"notes": ["Because of the f moments of Cm, none of the figures below is given as a value.", "They are fitted to E = −Σ J e·e over pairs of unit vectors, so a positive J favours parallel spins. There are 4 couplings, out to 7.8 Å, which take in those of longer bonds. Of the couplings, 3 are too small to tell from none, and taken as none. The fit misses the energies by 0.03 meV per spin, where those energies span 7.3 meV per spin. The spins are Cm 7.0 μB, by the orders' net moments. Spin–orbit coupling is left out, and the functional describes the f moments of Cm badly, so what follows may be far from the truth.", "The chief couplings in meV, each with the first atom's number of such neighbours and how their spins lie: Cm–Cm −1.82 (6 at 3.91 Å, 67% opposed).", "All of one atom's couplings add up to: Cm +3.64 meV. In such a sum each counts as positive where it favours this order. In the model, parallel spins lie 7.3 meV per spin above this order, with the structure held.", "Cooled in UppASD, the model ends in a spiral or canted state, 0.91 meV per spin below this order. That gain is 33.3% of the cooled state's energy. In that state the Cm–Cm pairs at 3.91 Å that are parallel in this order have a mean cosine of −0.50, and the Cm–Cm pairs at 3.91 Å that are opposed in this order have a mean cosine of −0.50.", "In a classical Monte Carlo (UppASD) the cooled state orders at 6.6 K, against 21 K in mean field. That state isn't the collinear order that was calculated. In one direction its order has next to no stiffness, since its layers or chains are hardly coupled or since couplings cancel, and a lone layer or chain of such spins never quite orders. So the Monte Carlo's figure is only an estimate: the temperature at which the order spreads across the finite sample that was simulated, or across one of its layers. Whether and where the real crystal orders would depend on its anisotropy and on quantum fluctuations, which are left out. The Curie–Weiss temperature is −42 K for these classical spins."]}, "run_times": {"this_property": ["r²SCAN+rVV10 single point, 5 runs (spin-polarised): from 46 s (8 atoms, 72 k-points) to 2.0 min (16 atoms, 24 k-points) on 4 vCPUs (Intel Xeon), summing to 6.4 min.", "r²SCAN+rVV10 single point, 6 runs (32 atoms, spin-polarised): from 22 s to 44 s (both of those: 18 k-points) on 16 vCPUs, summing to 3.2 min.", "UppASD, classical Heisenberg Monte Carlo temperature scan with the model's ground state (4 spins and 12 couplings per cell, supercells of some thousands of spins): 34 s on 16 vCPUs (AMD EPYC).", "Together these used 86 vCPU-minutes."]}}